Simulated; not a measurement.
{"formula": "CoMn4O8", "space_group": "R-3m", "property": "effective masses", "method": {"name": "r²SCAN+U without spin–orbit coupling or phonons, as the bare bands' conductivity masses, averaged over each edge's carriers at 300 K", "program": "The DFT code and BoltzTraP2 26.3.1", "known_error": "We have no test on magnets, whose masses depend strongly on the functional and the U."}, "notes": ["A carrier's mass is the harmonic mean over directions.", "The distance to the next band is the least at one k-point, among the states within 0.1 eV of the edge.", "A density-of-states mass is that of one band with both spins which would hold as many carriers.", "The moments are held in their order, which a real crystal may have lost at 300 K. Another order, even of nearly the same energy, can halve or double a heavy mass.", "These masses can depend strongly on the U, and with the same U two codes differed by a quarter in one of our tests. Real carriers in such a crystal may hop as small polarons, which are left out.", "Coordinates of k are in the reciprocal axes of the conventional cell.", "The remaining notes are on the crystal's structure and ground state.", "In our tests on oxides, the gap in r²SCAN with a U missed measured ones by 0.5 eV on average, and was about as often too wide as too narrow.", "r²SCAN+U can choose the wrong magnetic order, or give one to a crystal that really has none."], "caution": "Some of these results are doubtful; see the notes after them.", "values": {"electron_mass_mₑ": 1.7, "electron_masses_by_direction_mₑ": {"in the ab plane": 1.7, "along c": 1.8}, "electron_density_of_states_mass_mₑ": 2.1, "effective_density_of_conduction_states_at_300_K_per_cm3": 7.9e+19, "conduction_bottom_at": "zone-boundary point k = (0, 0.5, 1)", "distance_to_the_next_conduction_band_of_its_spin_eV": 0.13, "distance_to_the_conduction_bottom_of_the_other_spin_eV": 0.51, "hole_mass_mₑ": 1.8, "hole_masses_by_direction_mₑ": {"in the ab plane": 2.5, "along c": 1.2}, "hole_density_of_states_mass_mₑ": 2.9, "effective_density_of_valence_states_at_300_K_per_cm3": 1.2e+20, "valence_top_at": "zone-boundary point k = (0.5, 0, 0.5)", "distance_to_the_next_valence_band_of_its_spin_eV": 0.2, "distance_to_the_valence_top_of_the_other_spin_eV": 0.33}, "structure": {"cell": {"a": 5.802, "c": 15.534}, "sites": [["Co", "3a", 0, 0, 0], ["Mn", "3b", 0, 0, 0.5], ["Mn", "9e", 0.5, 0, 0], ["O", "6c", 0, 0, 0.2708], ["O", "18h", 0.1535, 0.8465, 0.6013]], "relaxed_in": "r²SCAN+U (U = 2.3 eV on Co and 1.7 eV on Mn)", "starting_structure": "a calculated one from the Alexandria database"}, "ground_state": {"method": "r²SCAN+U", "program": "dft", "energy_above_hull_meV_per_atom": 66, "magnetic_order": "ferrimagnetic"}, "notes_on_the_results": {"notes": ["The gap of these bands, 1.13 eV, is well under HSE06's, 2.16, but HSE06 can overstate the gaps of such compounds, so either may be the nearer."]}, "run_times": {"this_property": ["r²SCAN+U single point with band energies, 5 runs (13 atoms, 320 k-points, spin-polarised): from 10 s (bands at 44 k-points) to 34 s (bands at 320 k-points) on 16 vCPUs (AMD EPYC), summing to 2.0 min.", "BoltzTraP2, band interpolation and Boltzmann transport (13 atoms, 7 bands, 501 irreducible k-points): 11 s on 4 vCPUs (AMD EPYC).", "Together these used 34 vCPU-minutes."]}}